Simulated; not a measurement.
{"series": "Ir adatoms at steps of Mg", "what_changes": "the step", "about": "These values are gathered from the members' own records, and the series may have further members that aren't given here. A pair of members is compared in the methods that have both. The methods disagree on it if two put it in opposite orders, each by more than any stated margin, and it's otherwise too close to tell if one is within that margin. Signs are counted likewise. A percentage is null where the mean size is within the margin. Agreement between methods doesn't show that they're right.", "quantities": [{"quantity": "energy at the step's foot, from the terrace, in eV", "methods_and_checks": ["Plane-wave PAW in the DFT code. Sites and paths were searched on a learned potential that was corrected to each member's first method, and were converged in every semilocal one, while any hybrid's values are single points. The steps lie only four to six rows apart, and wider terraces weren't tried. That, the slab's thinness and its k-mesh can each move a small value by a large part of itself. It is negative where the step's foot binds the adatom more strongly than the terrace does. It wasn't checked against measurements."], "members": [{"member": "a B step (with a triangular microfacet) of Mg(0001)", "note": "Its own record lists a doubt, and the adatom is only metastable on the surface.", "r²SCAN+rVV10": -1.523, "PBEsol": -1.499, "RPBE": -1.251}, {"member": "an A step (with a square microfacet) of Mg(0001)", "note": "Its own record lists a doubt, and the adatom is only metastable on the surface.", "r²SCAN+rVV10": -1.57, "PBEsol": -1.551, "RPBE": -1.303}], "agreement": {"margin": 0.02, "all methods": {"on_each_member's_sign": {"agree": 2, "disagree": 0}, "on_each_pair's_order": {"agree": 1, "disagree": 0}}, "PBEsol against r²SCAN+rVV10": {"on_each_member's_sign": {"agree": 2, "disagree": 0}, "on_each_pair's_order": {"agree": 1, "disagree": 0}, "mean_difference": 0.0215, "mean_absolute_difference_as_percent_of_the_mean_size": 1.4, "mean_absolute_difference_in_changes_between_members_as_percent_of_their_mean_size": 10.6}, "RPBE against r²SCAN+rVV10": {"on_each_member's_sign": {"agree": 2, "disagree": 0}, "on_each_pair's_order": {"agree": 1, "disagree": 0}, "mean_difference": 0.27, "mean_absolute_difference_as_percent_of_the_mean_size": 17.4, "mean_absolute_difference_in_changes_between_members_as_percent_of_their_mean_size": 10.6}}}, {"quantity": "adsorption energy at the step's foot, in eV", "methods_and_checks": ["Plane-wave PAW in the DFT code. Sites and paths were searched on a learned potential that was corrected to each member's first method, and were converged in every semilocal one, while any hybrid's values are single points. The steps lie only four to six rows apart, and wider terraces weren't tried. That, the slab's thinness and its k-mesh can each move a small value by a large part of itself. An adsorption energy is from the clean slab and the free atom, and is negative where the atom binds. Against 26 measured adsorption energies of metal atoms, nearly all on metals, r²SCAN+rVV10's median error is 26% (0.53 eV; always guessing the measured median gives 15%), and it binds too strongly in 21. That misses our mark of 10%."], "members": [{"member": "a B step (with a triangular microfacet) of Mg(0001)", "note": "Its own record lists a doubt, and the adatom is only metastable on the surface.", "r²SCAN+rVV10": -6.63, "PBEsol": -7.468, "RPBE": -6.031}, {"member": "an A step (with a square microfacet) of Mg(0001)", "note": "Its own record lists a doubt, and the adatom is only metastable on the surface.", "r²SCAN+rVV10": -6.761, "PBEsol": -7.57, "RPBE": -6.141}], "agreement": {"margin": 0.02, "all methods": {"on_each_member's_sign": {"agree": 2, "disagree": 0}, "on_each_pair's_order": {"agree": 1, "disagree": 0}}, "PBEsol against r²SCAN+rVV10": {"on_each_member's_sign": {"agree": 2, "disagree": 0}, "on_each_pair's_order": {"agree": 1, "disagree": 0}, "mean_difference": -0.824, "mean_absolute_difference_as_percent_of_the_mean_size": 12.3, "mean_absolute_difference_in_changes_between_members_as_percent_of_their_mean_size": 22.1}, "RPBE against r²SCAN+rVV10": {"on_each_member's_sign": {"agree": 2, "disagree": 0}, "on_each_pair's_order": {"agree": 1, "disagree": 0}, "mean_difference": 0.61, "mean_absolute_difference_as_percent_of_the_mean_size": 9.1, "mean_absolute_difference_in_changes_between_members_as_percent_of_their_mean_size": 16.0}}}]}